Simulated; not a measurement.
{"formula": "KNaZnS2", "space_group": "C2/c", "property": "Bader charges", "method": {"name": "r²SCAN+rVV10, with Bader's analysis of the density", "program": "our DFT code", "known_error": "In our tests on over 100 crystals, our DFT code's and VASP's mean charges of an element differed by 0.01 e in the median, and by about 0.3 e at most, in perchlorates, where our DFT code's match a calculation with all the electrons."}, "notes": ["A Bader charge is not an oxidation state: in a salt it's usually smaller, and in an alloy it also counts how the atoms share the space.", "Our own script averages the atoms' charges, and gives any maximum of the density on a bond between two like atoms of a non-metal or metalloid to those atoms.", "The remaining notes are on the crystal's structure and ground state.", "The gap in r²SCAN+rVV10 is typically 20 to 30% too narrow, by our tests."], "values": {"mean_charges_e": {"K": 0.82, "Na": 0.83, "Zn": 0.91, "S": -1.28}, "mean_basin_volumes_Å3": {"K": 23.1, "Na": 9.4, "Zn": 14.1, "S": 36.8}}, "structure": {"cell": {"a": 8.36, "b": 11.111, "c": 6.434, "beta": 126.46}, "sites": [["K", "4e", 0, 0.1231, 0.25], ["Na", "4e", 0, 0.7664, 0.25], ["Zn", "4e", 0, 0.4946, 0.25], ["S", "8f", 0.1883, 0.3923, 0.1469]], "relaxed_in": "r²SCAN+rVV10", "starting_structure": "a calculated one, made by putting other elements into a structure from the Materials Project or the Crystallography Open Database and relaxing it with the learned potential PET-OMat"}, "ground_state": {"method": "r²SCAN+rVV10", "program": "our DFT code", "energy_above_hull_meV_per_atom": 31, "magnetic_order": "none"}, "run_times": {"this_property": ["Our DFT code, r²SCAN+rVV10 single point with Bader charges (10 atoms, 168 k-points): 12 s on 16 vCPUs (Intel Xeon)."]}}